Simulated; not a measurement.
{"material": "A free film of monoclinic (P2₁/c) ZrO2 with (001) faces, 6 layers of cations thick, in a 2×1 cell, at its crystal's own lattice, bare, doped with 1 × (1 Sn for Zr) in the cell", "series": ["A free film of ZrO2, 6 layers of cations thick, with 4 in each, at its crystal's own lattice, doped with 1 × (1 Sn for Zr) in the cell. What changes is the phase and its face.", "A free film of monoclinic (P2₁/c) ZrO2 with (001) faces, 6 layers of cations thick, in a 2×1 cell, at its crystal's own lattice, bare, doped with 1 × (a dopant's neutral group) in the cell. What changes is the dopant.", "A free film of a compound in the phase monoclinic (P2₁/c) with (001) faces, 6 layers of cations thick, in a 2×1 cell, at its crystal's own lattice, bare, doped with 1 × (1 Sn for the host's cation) in the cell. What changes is the compound."], "method": "Plane-wave PAW DFT in VASP 6.6.1, with static nuclei and a 600 eV cutoff, on a neutral periodic film of Zr23SnO48 with 14 Å of vacuum and a dipole correction. It was cut from the crystal's r²SCAN+rVV10 structure (indexed on a cell of 5.130, 5.234 and 5.291 Å at 90.0°, 99.1° and 90.0°), with a face of 10.259 × 5.234 Å at 90.0°. Energies are on a 1×2 k-mesh that is shifted off Γ. Levels are on a 1×2 one with Γ, which can miss a band's edge, and so are HSE06's energies, as differences from r²SCAN+rVV10's. One-shot HSE06 is HSE06's energy and levels on r²SCAN+rVV10's orbitals, without self-consistency. There is no vibrational energy, substrate or electrode. The cell has 24 cation sites, 4 in each layer, so the dopants aren't dilute. At each depth the learned potential PET-MAD, with an electrostatic term of ours, searched their sites and surroundings, from the undoped film's r²SCAN+rVV10 structure. The dopants stay in the named layers of cations, or for an anion beside them, and anything that only balances their charge may lie about a layer further. The middle is only 2 layers under a face's, so it isn't the bulk. It is both central layers, which dopants may share, so the sign of the vacuum's step there can depend on which the search took. r²SCAN+rVV10 relaxed the lowest few, with every atom free and steps from PET-MAD, and the other functionals' values are single points on the lowest that keeps the phase, or failing that the lowest. For the solution energy the undoped film takes up 1 cation of rutile SnO2 and gives off 1 cation of monoclinic ZrO2. By our own mark, a doped film keeps its phase if the bonds of the half of its cations that lie furthest from the dopants are, as vectors, within 0.16 Å of the undoped film's on average.", "known_errors": ["r²SCAN+rVV10's segregation energies, against 4 estimated from annealed surfaces (Y in ZrO2 and Al2O3, Ca in MgO and Mg in Al2O3): 143% off on average (our mark is 50%), and 3 are too large in size; 4 of 4 have the right sign. This missed our marks. Their trends across dopants, and the solution energies, are unchecked.", "The crystals' ionisation energies in HSE06, one-shot or self-consistent, against 9 from photoemission on oxides and GaN: 7% off on average (our mark is 10%), and 3 are too large in size; the changes between them are 71% off (mark 50%), and 24 of 27 go the right way. This missed our marks.", "A search with twice the effort, from another seed, found a lower form, by over 0.05 eV a cell, in 3 of 35 of the dopants' depths that keep their phase. The largest gain was 1.05 eV a cell, or 70% of their mean solution energy.", "In PBEsol, Quantum ESPRESSO's energies for each area differ from VASP's by 1.1% on average, in 82 of our bare films.", "On average over the 319 of our bare ZrO2 films that had both, one-shot HSE06 differs from self-consistent HSE06 by 0.2% in the energy for each area, +0.05 eV (+0.6%) in the ionisation energy and +0.12 eV (+2.4%) in the gap.", "A dopant's own empty level may be further off. One-shot gaps are wider than self-consistent ones by 10% in TiO2, 32% in CeO2, and within 5% of them in our other compounds that had both.", "A doped film often has several nearly tied forms, and which is lowest can change the vacuum's step by 1 eV, or as much as its whole size."], "thickness_at_the_crystal's_density_nm": 1.57, "segregation_energy_eV_per_Sn": {"about": "The film's energy with the dopants there, over that with them in its middle.", "in the top layer": {"r²SCAN+rVV10": -0.137, "r²SCAN": -0.132, "PBEsol": -0.152, "LDA": -0.162, "one-shot HSE06": -0.118, "methods_agree_on_the_sign": "yes"}, "in the second layer": {"r²SCAN+rVV10": -0.029, "r²SCAN": -0.048, "PBEsol": -0.001, "LDA": 0.023, "one-shot HSE06": -0.084, "methods_agree_on_the_sign": "too close to tell"}}, "about_the_edges": "Against the vacuum beside each face. The film's own edges are its last filled and first empty levels, wherever in the film they lie.", "the_undoped_film's_own_edges_eV": {"r²SCAN+rVV10": {"top": {"ionisation_energy": 8.11, "electron_affinity": 3.84}, "bottom": {"ionisation_energy": 8.11, "electron_affinity": 3.84}, "gap": 4.27}, "one-shot HSE06": {"top": {"ionisation_energy": 8.86, "electron_affinity": 3.36}, "bottom": {"ionisation_energy": 8.87, "electron_affinity": 3.37}, "gap": 5.5}}, "about_the_sites": "Coordinations are Hoppe's effective ones, with their weighted bond lengths, and charges are Bader's.", "with_the_dopants": {"in the top layer": {"search": "PET-MAD relaxed 183 starts, of which 0 left the phase, and r²SCAN+rVV10 relaxed 4. Of PET-MAD's starts, 9 came from the forms that like dopants or hosts take. The others ended +0.02, +0.02 and +0.10 eV from this one.", "r²SCAN+rVV10_change_in_the_bonds_far_from_them_A": 0.01, "that_change_in_each_layer_from_the_top_A": [0.07, 0.05, 0.02, 0.01, 0.01, 0.0], "solution_energy_eV_per_Sn": {"r²SCAN+rVV10": 0.212, "r²SCAN": 0.23, "PBEsol": 0.175, "LDA": 0.179, "one-shot HSE06": 0.282, "methods_agree_on_the_sign": "yes"}, "change_from_the_undoped_film_in_the_top's_vacuum_over_the_bottom's_eV": {"PBEsol": 0.26, "LDA": 0.26}, "the_film's_own_edges_eV": {"r²SCAN+rVV10": {"top": {"ionisation_energy": 8.3, "electron_affinity": 4.63}, "bottom": {"ionisation_energy": 8.03, "electron_affinity": 4.36}, "gap": 3.67}, "one-shot HSE06": {"top": {"ionisation_energy": 9.06, "electron_affinity": 4.26}, "bottom": {"ionisation_energy": 8.79, "electron_affinity": 3.99}, "gap": 4.8}}, "r²SCAN+rVV10_sites": [{"what": "Sn", "depth_under_the_top_layer_A": -0.11, "coordination": 4.8, "bond_A": 2.029, "bader_charge_e": 2.45}]}, "in the second layer": {"search": "PET-MAD relaxed 185 starts, of which 0 left the phase, and r²SCAN+rVV10 relaxed 3. Of PET-MAD's starts, 11 came from the forms that like dopants or hosts take. The others ended +0.07 and +0.08 eV from this one.", "r²SCAN+rVV10_change_in_the_bonds_far_from_them_A": 0.01, "that_change_in_each_layer_from_the_top_A": [0.16, 0.16, 0.05, 0.02, 0.01, 0.0], "solution_energy_eV_per_Sn": {"r²SCAN+rVV10": 0.321, "r²SCAN": 0.314, "PBEsol": 0.326, "LDA": 0.364, "one-shot HSE06": 0.316, "methods_agree_on_the_sign": "yes"}, "change_from_the_undoped_film_in_the_top's_vacuum_over_the_bottom's_eV": {"PBEsol": 0.12, "LDA": 0.12}, "the_film's_own_edges_eV": {"r²SCAN+rVV10": {"top": {"ionisation_energy": 8.06, "electron_affinity": 4.03}, "bottom": {"ionisation_energy": 7.93, "electron_affinity": 3.9}, "gap": 4.03}, "one-shot HSE06": {"top": {"ionisation_energy": 8.81, "electron_affinity": 3.61}, "bottom": {"ionisation_energy": 8.68, "electron_affinity": 3.47}, "gap": 5.21}}, "r²SCAN+rVV10_sites": [{"what": "Sn", "depth_under_the_top_layer_A": 2.97, "coordination": 5.7, "bond_A": 2.057, "bader_charge_e": 2.55}]}, "in the middle": {"search": "PET-MAD relaxed 186 starts, of which 0 left the phase, and r²SCAN+rVV10 relaxed 3. Of PET-MAD's starts, 12 came from the forms that like dopants or hosts take. The others ended +0.10 and +0.21 eV from this one.", "r²SCAN+rVV10_change_in_the_bonds_far_from_them_A": 0.02, "that_change_in_each_layer_from_the_top_A": [0.05, 0.09, 0.11, 0.03, 0.02, 0.01], "solution_energy_eV_per_Sn": {"r²SCAN+rVV10": 0.35, "r²SCAN": 0.362, "PBEsol": 0.327, "LDA": 0.341, "one-shot HSE06": 0.399, "methods_agree_on_the_sign": "yes"}, "change_from_the_undoped_film_in_the_top's_vacuum_over_the_bottom's_eV": {"r²SCAN+rVV10": 0.2, "r²SCAN": 0.2, "PBEsol": 0.18, "LDA": 0.19}, "the_film's_own_edges_eV": {"r²SCAN+rVV10": {"top": {"ionisation_energy": 8.15, "electron_affinity": 4.12}, "bottom": {"ionisation_energy": 7.95, "electron_affinity": 3.93}, "gap": 4.03}, "one-shot HSE06": {"top": {"ionisation_energy": 8.91, "electron_affinity": 3.72}, "bottom": {"ionisation_energy": 8.71, "electron_affinity": 3.52}, "gap": 5.19}}, "r²SCAN+rVV10_sites": [{"what": "Sn", "depth_under_the_top_layer_A": 5.53, "coordination": 5.7, "bond_A": 2.07, "bader_charge_e": 2.56}]}}, "r²SCAN+rVV10_structure_with_the_dopants_in_the_top_layer": {"cell_A": [[10.259, 0.0, 0.0], [0.0, 5.234, 0.0], [0.0, 0.0, 29.3]], "fractional_positions": {"O": "0.9215 0.1727 0.7618; 0.7027 0.7172 0.7603; 0.2061 0.1673 0.7588; 0.4955 0.2264 0.7547; 0.9569 0.6488 0.7064; 0.4470 0.7231 0.7039; 0.7214 0.2265 0.6878; 0.2138 0.3282 0.6776; 0.2315 0.8359 0.6717; 0.7173 0.7340 0.6688; 0.9754 0.1958 0.6666; 0.4740 0.2614 0.6636; 0.9812 0.7700 0.6118; 0.4806 0.7912 0.6104; 0.7764 0.2450 0.5968; 0.2784 0.2607 0.5924; 0.2402 0.7540 0.5836; 0.7424 0.7439 0.5821; 0.0347 0.2191 0.5699; 0.5433 0.2094 0.5699; 0.0165 0.7078 0.5209; 0.5163 0.7065 0.5205; 0.8173 0.2459 0.5061; 0.3194 0.2474 0.5039; 0.2804 0.7540 0.4950; 0.7821 0.7543 0.4925; 0.0835 0.2947 0.4781; 0.5830 0.2928 0.4776; 0.0562 0.7917 0.4295; 0.5638 0.7832 0.4287; 0.8578 0.2541 0.4165; 0.3600 0.2472 0.4151; 0.3208 0.7408 0.4067; 0.8230 0.7516 0.4018; 0.1210 0.2068 0.3879; 0.6201 0.2260 0.3864; 0.1220 0.7372 0.3357; 0.6203 0.7910 0.3317; 0.8881 0.2615 0.3297; 0.3755 0.1835 0.3261; 0.3800 0.6933 0.3217; 0.8760 0.7674 0.3111; 0.1578 0.2849 0.2945; 0.6513 0.3396 0.2925; 0.1029 0.7818 0.2448; 0.3910 0.8394 0.2398; 0.6705 0.8328 0.2387; 0.8995 0.2863 0.2382", "Sn": "0.0617 0.3381 0.7266", "Zr": "0.8225 0.9287 0.7257; 0.5941 0.4865 0.7220; 0.3535 0.0750 0.7173; 0.3448 0.5621 0.6414; 0.8620 0.5115 0.6407; 0.6257 0.0366 0.6301; 0.1289 0.0455 0.6271; 0.3914 0.9640 0.5509; 0.8892 0.9533 0.5508; 0.6676 0.4595 0.5385; 0.1687 0.4598 0.5380; 0.4309 0.5420 0.4608; 0.9312 0.5399 0.4602; 0.2084 0.0373 0.4481; 0.7101 0.0459 0.4476; 0.4694 0.9571 0.3715; 0.9744 0.9599 0.3691; 0.2550 0.4425 0.3576; 0.7397 0.4827 0.3570; 0.2483 0.9317 0.2814; 0.0081 0.5155 0.2771; 0.7828 0.0688 0.2730; 0.5352 0.6519 0.2719"}}, "run_times": ["a crystal's r²SCAN+rVV10 relaxation in VASP, with steps from PET-MAD, 10 runs (12 to 24 atoms): 274 to 1,537 s each on 16 vCPUs (AMD EPYC, Intel Xeon).", "a search of the faces with the learned potential PET-MAD, 4 runs (36 to 72 atoms): 185 to 308 s each on 16 vCPUs (AMD EPYC, Intel Xeon).", "a film's r²SCAN+rVV10 relaxation in VASP, with steps from PET-MAD, 14 runs (36 to 72 atoms): 556 to 2,639 s each on 16 vCPUs (AMD EPYC, Intel Xeon).", "a crystal's r²SCAN+rVV10 relaxation in VASP, with steps from PET-MAD, 3 runs (6 to 12 atoms): 271 to 446 s each on 8 vCPUs (AMD EPYC, Intel Xeon).", "a search of the dopants' sites with the learned potential PET-MAD, 6 runs (72 atoms): 93 to 162 s each on 32 vCPUs (AMD EPYC, Intel Xeon).", "a search of the dopants' sites with the learned potential PET-MAD, 9 runs (72 atoms): 51 to 97 s each on 8 vCPUs (AMD EPYC, Intel Xeon).", "a film's single points in VASP, in r²SCAN+rVV10, r²SCAN, PBEsol and the LDA, with Bader's charges by critic2, 4 runs (72 atoms): 1,791 to 3,212 s each on 16 vCPUs (AMD EPYC).", "a film's one-shot HSE06 single point in VASP, after one in r²SCAN+rVV10, 4 runs (72 atoms): 1,255 to 2,201 s each on 16 vCPUs (Intel Xeon).", "a crystal's single points in VASP, in r²SCAN+rVV10, r²SCAN, PBEsol and the LDA, with Bader's charges by critic2, 2 runs (6 to 24 atoms): 200 to 558 s each on 8 vCPUs (AMD EPYC).", "a crystal's one-shot HSE06 single point in VASP, after one in r²SCAN+rVV10 (24 atoms): 138 s on 16 vCPUs (AMD EPYC).", "a crystal's one-shot HSE06 single point in VASP, after one in r²SCAN+rVV10, 2 runs (6 to 12 atoms): 160 to 197 s each on 8 vCPUs (AMD EPYC).", "a crystal's single points in VASP, in r²SCAN+rVV10, r²SCAN, PBEsol and the LDA, with Bader's charges by critic2 (12 atoms): 179 s on 16 vCPUs (AMD EPYC)."]}